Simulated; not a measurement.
{"material": "Fm-3m PtSn₂(111) on R-3m MoB₂(10-14)", "family": "joints between two conductors", "design": {"substrate": "MoB2", "film": "PtSn2", "fit": 1}, "method": "One abrupt interface between two stoichiometric slabs in vacuum, at 0 K, with the film strained to the substrate. Indices are on the axes of each space group's standard setting. Each crystal was relaxed beforehand in r²SCAN+rVV10 in VASP. The learned potential PET-MAD ranked its faces and endings, and with D3 chose the arrangement, and but for magnetic metals and some other magnets set the film's thinning and inner displacements and each slab's far face, which DFT holds as they are. r²SCAN+rVV10 in our DFT code (PAW, 480 eV, dipole correction) relaxed up to 6 Å on each side of the interface, and the same atoms of each slab alone, for up to three pairs of endings. The values are those of the pair with the highest work of separation less the cost of its two cuts, which is the potential's less what the bare slabs gain in DFT.", "check_against_measurements": {"summary": "The works were compared with published values for 30 pairs. The 6 pairs of solid elements, whose values rest on estimated surface energies, were 0.27 J/m² off (root mean square), but the 24 of a metal on a carbide, nitride or boride, mostly measured as liquid drops and then raised by 28% (the median by which the solid metals' calculated surface energies exceed their liquids' measured surface tensions), were 1.3 J/m² too high on average, and their differences hardly beat predicting none (1.15 against 1.26 J/m²). The work functions of 41 faces, nearly all of elements, were 0.31 eV off, and 0.11 eV too low on average. Works between other compounds, and the distance, are unchecked. About a fifth of the library was added after this comparison: most of its magnets, ordered alloys and semimetals, every crystal of over 24 atoms, and those with Pr, Nd or a noble gas.", "properties": {"work of separation": {"bar": "missed, with an error in a change of 1.18 J/m², against a bar of 0.45 and 1.44 for predicting no change", "least_change_taken_as_resolved": "1.45 J/m²"}, "contact potential": {"bar": "missed, with an error in a change of 0.41 eV, against a bar of 0.30 and 0.82 for predicting no change", "least_change_taken_as_resolved": "0.45 eV"}}}, "warnings": ["Nothing tests how far the two crystals would react in time, or whether this interface could be grown. Other faces, endings or oxygen contents can give very different values."], "substrate": {"formula": "MoB2", "space_group": "R-3m", "lattice_lengths_A": [3.009, 3.009, 20.905], "face": "(10-14)", "cells_in_the_ending": 1, "outer_planes_before_relaxing": "MoB₂, MoB₂ at 1.0 Å, MoB₂ at 2.4 Å", "on_the_relaxed_bare_face": "each element's outermost atom lies at a depth of 0.0 Å for B and 0.1 Å for Mo", "bare_work_function_eV": 4.84}, "film": {"formula": "PtSn2", "space_group": "Fm-3m", "lattice_lengths_A": [6.455, 6.455, 6.455], "face": "(111)", "cells_in_the_ending": 1, "outer_planes_before_relaxing": "Sn, Pt at 0.9 Å, Sn at 1.9 Å", "on_the_relaxed_bare_face": "each element's outermost atom lies at a depth of 0.0 Å for Sn and 1.1 Å for Pt", "note": "The lattice lengths are the unstrained crystal's, and the bare levels the strained film's.", "bare_work_function_eV": 4.32}, "fit": "4 cells of PtSn₂(111) on 3 of MoB₂(10-14), with [1-21] along [20-2-1], in 70.3 Å² and 138 atoms; the film is strained by −1.1% and −1.5% in the plane and +1.9% along its normal", "values": {"work_of_separation_J_per_m2": 1.79, "shortest_distance_across_A": 2.44, "contact_potential_eV": -0.52}, "standard_errors": {}, "definitions": {"work_of_separation_J_per_m2": "The energy to part the interface into two relaxed slabs, with the film still strained.", "shortest_distance_across_A": "The shortest distance between an atom of the substrate and one of the film.", "contact_potential_eV": "The film's work function less the substrate's, on the bare faces that join."}, "search": ["the learned potential PET-MAD, with D3's dispersion, relaxed 32 placings, and has a work of separation of 1.86 J/m² for this one", "MoB₂ ends, before relaxing and in one cell of its face, in MoB₂, MoB₂ at 1.0 Å, MoB₂ at 2.4 Å", "PtSn₂ ends, before relaxing and in one cell of its face, in Sn, Pt at 0.9 Å, Sn at 1.9 Å"], "other_endings": [], "bonding": "shortest distance across 2.44 Å (Sn–B, the film's atom first); contacts within 1.17 times their covalent radii and 0.7 Å of both atoms' shortest: Sn–B 4.3 per nm² at 2.44–2.49 Å, Sn–Mo 10.0 per nm² at 2.70–3.33 Å, Pt–Mo 4.3 per nm² at 3.11–3.16 Å", "structure": {"cell_A": [[0.0, 7.787, 0.0], [-9.028, 0.0, 0.0], [0.0, 0.0, 40.32]], "symbols": "B Mo B B Mo B B Mo B B Mo B B Mo B B Mo B B Mo B B Mo B B Mo B B Mo B B Mo B B Mo B B Mo B B Mo B B Mo B B Mo B B Mo B B Mo B B Mo B B Mo B B Mo B B Mo B B Mo B B Mo B B Mo B B Mo B B Mo B B Mo B B Mo B B Mo B Sn Pt Sn Sn Pt Sn Sn Pt Sn Sn Pt Sn Sn Pt Sn Sn Pt Sn Sn Pt Sn Sn Pt Sn Sn Pt Sn Sn Pt Sn Sn Pt Sn Sn Pt Sn Sn Pt Sn Sn Pt Sn Sn Pt Sn Sn Pt Sn", "substrate_atoms": 90, "positions_from_the_learned_potential_A": [[-6.02, 6.72, 7.61], [-4.51, 0.64, 7.53], [-6.02, 2.35, 7.44], [-4.51, 2.85, 8.01], [-3.01, 4.54, 8.39], [-4.52, 6.29, 8.25], [-4.52, 7.71, 9.67], [-6.02, 1.7, 9.72], [-4.52, 3.51, 9.75], [-3.01, 3.86, 10.56], [-4.51, 5.7, 10.65], [-3.01, 7.49, 10.72], [-6.02, 1.07, 11.98], [-4.51, 2.88, 12.04], [-6.02, 4.71, 12.1], [-4.51, 5.05, 12.9], [-3.0, 6.88, 12.97], [-4.52, 0.9, 13.02], [-4.52, 2.26, 14.28], [-6.01, 4.06, 14.36], [-4.51, 5.89, 14.43], [-3.01, 6.23, 15.25], [-4.51, 0.26, 15.26], [-3.01, 2.07, 15.33], [-5.99, 3.44, 16.7], [-4.51, 5.2, 16.64], [-6.02, 6.93, 16.89], [-4.51, 7.35, 17.51], [-3.1, 1.34, 17.45], [-4.51, 3.11, 17.64], [-3.01, 6.72, 7.61], [-1.51, 0.64, 7.53], [-3.01, 2.35, 7.44], [-1.5, 2.85, 8.01], [-9.03, 4.54, 8.39], [-1.51, 6.29, 8.25], [-1.51, 7.71, 9.67], [-3.01, 1.7, 9.72], [-1.51, 3.51, 9.75], [-0.0, 3.86, 10.56], [-1.5, 5.7, 10.65], [-0.0, 7.49, 10.72], [-3.01, 1.07, 11.98], [-1.5, 2.88, 12.04], [-3.01, 4.71, 12.1], [-1.5, 5.06, 12.9], [-9.03, 6.88, 12.98], [-1.5, 0.9, 13.03], [-1.5, 2.25, 14.3], [-3.01, 4.07, 14.36], [-1.5, 5.88, 14.45], [-0.0, 6.24, 15.28], [-1.5, 0.26, 15.3], [-0.0, 2.04, 15.35], [-3.04, 3.44, 16.7], [-1.49, 5.19, 16.68], [-3.01, 6.93, 16.89], [-1.53, 7.39, 17.55], [-0.0, 1.37, 17.58], [-1.51, 3.06, 17.39], [-0.0, 6.72, 7.61], [-7.52, 0.64, 7.53], [-0.0, 2.35, 7.44], [-7.52, 2.85, 8.01], [-6.02, 4.54, 8.39], [-7.53, 6.29, 8.25], [-7.53, 7.71, 9.67], [-9.03, 1.7, 9.72], [-7.52, 3.51, 9.75], [-6.02, 3.86, 10.56], [-7.52, 5.7, 10.65], [-6.02, 7.49, 10.72], [-9.03, 1.07, 11.98], [-7.52, 2.88, 12.04], [-9.03, 4.71, 12.1], [-7.52, 5.06, 12.9], [-6.02, 6.88, 12.97], [-7.53, 0.9, 13.03], [-7.53, 2.25, 14.3], [-9.03, 4.06, 14.37], [-7.53, 5.88, 14.46], [-6.02, 6.23, 15.25], [-7.53, 0.26, 15.3], [-6.02, 2.07, 15.33], [-0.0, 3.41, 16.61], [-7.54, 5.19, 16.68], [-0.0, 6.96, 16.96], [-7.5, 7.39, 17.55], [-5.93, 1.34, 17.45], [-7.52, 3.06, 17.39], [-4.52, 7.13, 32.88], [-4.52, 1.94, 31.75], [-6.78, 0.65, 30.94], [-4.52, 1.94, 29.03], [-6.78, 0.64, 28.08], [-4.52, 7.13, 27.11], [-6.78, 0.64, 25.25], [-4.52, 7.16, 24.28], [-4.52, 1.97, 23.24], [-4.52, 7.27, 21.42], [-4.52, 2.1, 19.97], [-7.01, 0.55, 19.77], [-0.01, 7.13, 32.88], [-0.01, 1.94, 31.75], [-2.26, 0.65, 30.94], [-0.01, 1.94, 29.03], [-2.26, 0.64, 28.08], [-0.01, 7.13, 27.11], [-2.27, 0.64, 25.25], [-0.01, 7.13, 24.34], [-0.01, 1.97, 23.33], [-0.01, 7.01, 21.62], [-0.01, 2.01, 20.64], [-2.03, 0.54, 19.77], [-6.78, 3.24, 32.88], [-6.78, 5.84, 31.75], [-0.01, 4.54, 30.94], [-6.78, 5.83, 29.03], [-0.01, 4.53, 28.08], [-6.78, 3.24, 27.11], [-0.01, 4.53, 25.25], [-6.76, 3.22, 24.28], [-6.74, 5.8, 23.38], [-6.66, 3.23, 21.35], [-6.79, 5.82, 20.66], [-0.01, 4.5, 19.31], [-2.27, 3.24, 32.88], [-2.26, 5.84, 31.75], [-4.52, 4.54, 30.94], [-2.27, 5.83, 29.03], [-4.52, 4.53, 28.08], [-2.27, 3.24, 27.11], [-4.52, 4.53, 25.25], [-2.28, 3.21, 24.27], [-2.3, 5.8, 23.39], [-2.38, 3.23, 21.35], [-2.25, 5.82, 20.67], [-4.52, 4.87, 19.41]], "relaxed_positions_A": [[-6.02, 6.72, 7.61], [-4.51, 0.64, 7.53], [-6.02, 2.35, 7.44], [-4.51, 2.85, 8.01], [-3.01, 4.54, 8.39], [-4.52, 6.29, 8.25], [-4.52, 7.71, 9.67], [-6.02, 1.7, 9.72], [-4.52, 3.51, 9.75], [-3.01, 3.86, 10.56], [-4.51, 5.7, 10.65], [-3.01, 7.49, 10.72], [-6.02, 1.07, 11.98], [-4.51, 2.88, 12.04], [-6.02, 4.71, 12.1], [-4.51, 5.06, 12.9], [-3.0, 6.88, 12.97], [-4.51, 0.9, 13.03], [-4.51, 2.25, 14.3], [-6.02, 4.06, 14.36], [-4.51, 5.89, 14.43], [-3.01, 6.24, 15.26], [-4.51, 0.25, 15.28], [-3.0, 2.06, 15.33], [-6.01, 3.44, 16.68], [-4.51, 5.25, 16.64], [-6.01, 6.95, 16.92], [-4.51, 7.41, 17.54], [-3.1, 1.38, 17.48], [-4.52, 3.13, 17.53], [-3.01, 6.72, 7.61], [-1.51, 0.64, 7.53], [-3.01, 2.35, 7.44], [-1.5, 2.85, 8.01], [-9.03, 4.54, 8.39], [-1.51, 6.29, 8.25], [-1.51, 7.71, 9.67], [-3.01, 1.7, 9.72], [-1.51, 3.51, 9.75], [-0.0, 3.86, 10.56], [-1.5, 5.7, 10.65], [-0.0, 7.49, 10.72], [-3.01, 1.07, 11.98], [-1.5, 2.88, 12.04], [-3.01, 4.71, 12.1], [-1.5, 5.06, 12.91], [-9.03, 6.88, 12.99], [-1.5, 0.9, 13.04], [-1.5, 2.24, 14.3], [-3.01, 4.06, 14.36], [-1.5, 5.89, 14.46], [-0.0, 6.24, 15.28], [-1.5, 0.26, 15.33], [-0.0, 2.04, 15.35], [-3.02, 3.44, 16.68], [-1.49, 5.22, 16.68], [-3.02, 6.95, 16.92], [-1.52, 7.41, 17.57], [-0.0, 1.42, 17.63], [-1.5, 3.1, 17.45], [-0.0, 6.72, 7.61], [-7.52, 0.64, 7.53], [-0.0, 2.35, 7.44], [-7.52, 2.85, 8.01], [-6.02, 4.54, 8.39], [-7.53, 6.29, 8.25], [-7.53, 7.71, 9.67], [-9.03, 1.7, 9.72], [-7.52, 3.51, 9.75], [-6.02, 3.86, 10.56], [-7.52, 5.7, 10.65], [-6.02, 7.49, 10.72], [-9.03, 1.07, 11.98], [-7.52, 2.88, 12.04], [-9.03, 4.71, 12.1], [-7.52, 5.06, 12.91], [-6.03, 6.88, 12.97], [-7.52, 0.9, 13.04], [-7.53, 2.24, 14.3], [-9.03, 4.05, 14.36], [-7.53, 5.89, 14.46], [-6.02, 6.24, 15.26], [-7.53, 0.26, 15.33], [-6.02, 2.06, 15.33], [0.0, 3.41, 16.59], [-7.54, 5.21, 16.68], [-0.0, 6.99, 16.97], [-7.51, 7.41, 17.57], [-5.93, 1.38, 17.48], [-7.53, 3.11, 17.46], [-4.52, 7.11, 32.94], [-4.52, 1.92, 31.81], [-6.77, 0.62, 31.0], [-4.52, 1.91, 29.09], [-6.78, 0.61, 28.14], [-4.52, 7.1, 27.17], [-6.78, 0.61, 25.31], [-4.52, 7.13, 24.3], [-4.52, 1.93, 23.23], [-4.52, 7.12, 21.45], [-4.52, 1.98, 20.19], [-6.97, 0.47, 19.8], [-0.0, 7.11, 32.94], [-0.0, 1.92, 31.81], [-2.26, 0.62, 31.0], [-0.0, 1.91, 29.09], [-2.26, 0.61, 28.14], [-0.0, 7.1, 27.17], [-2.26, 0.61, 25.31], [-0.0, 7.12, 24.38], [-0.0, 1.94, 23.42], [-0.0, 6.91, 21.63], [-0.0, 1.87, 20.75], [-2.06, 0.47, 19.8], [-6.78, 3.22, 32.94], [-6.77, 5.81, 31.81], [-0.0, 4.52, 31.0], [-6.78, 5.8, 29.09], [-0.0, 4.51, 28.14], [-6.78, 3.21, 27.17], [-0.0, 4.5, 25.31], [-6.75, 3.2, 24.37], [-6.75, 5.76, 23.41], [-6.72, 3.16, 21.45], [-6.79, 5.72, 20.7], [-0.0, 4.33, 19.25], [-2.26, 3.22, 32.94], [-2.26, 5.81, 31.81], [-4.52, 4.52, 31.0], [-2.26, 5.8, 29.09], [-4.52, 4.51, 28.14], [-2.26, 3.21, 27.17], [-4.52, 4.5, 25.31], [-2.29, 3.2, 24.37], [-2.29, 5.76, 23.41], [-2.31, 3.16, 21.45], [-2.24, 5.72, 20.7], [-4.52, 4.72, 19.45]], "largest_force_eV_per_A": 0.039}, "run_times": ["structure search with the learned potential PET-MAD and D3 (138 atoms): 196 s on 16 vCPUs (Intel Xeon).", "r²SCAN+rVV10 relaxation of a slab in our DFT code, 3 runs (48 to 138 atoms): 72 to 258 s each on 16 vCPUs (Intel Xeon).", "r²SCAN+rVV10 single point of a slab in our DFT code, 3 runs (48 to 138 atoms): 63 to 198 s each on 16 vCPUs (AMD EPYC, Intel Xeon)."]}